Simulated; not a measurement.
{"material": "amorphous Nb₀.₉Hf₀.₁O₂.₁N₀.₂₃ on Si", "family": "amorphous insulators on silicon, germanium and other cubic channels", "design": {"channel": "Si", "host": "Nb", "guest": "Hf", "share": 0.1, "nitrogen": 0.1}, "what": "one periodic stack of amorphous Nb₀.₉Hf₀.₁O₂.₁N₀.₂₃ and Si(001), with two interfaces", "formula": "Hf3Nb29N9O81Si88", "method": "A stack is periodic, with two abrupt interfaces on Si(001), and has no native oxide, interlayer, hydrogen or fixed charge. The insulator has just enough extra anions to take the electrons of the faces' cut bonds. The insulator was melted and quenched between the faces by the learned potential PET-MAD, with every mass set to 25 u, under restraints that keep the channel whole, its back bonds free of anions, the anions apart and the film unpolarised. Then r²SCAN relaxed it for up to about eight steps at one k-point, with the channel's inner planes held, and lined up the two sides by the potentials at their atoms. The insulator's edges are medians over 6 cells of the glass alone, which PET-MAD quenched and r²SCAN relaxed. They are from PBE0 with 1/ε∞ of exact exchange, in one snapshot of PET-MAD's zero-point and 300 K vibrations. The channel's edges are HSE06's at r²SCAN's lattice, with the valence edge raised as spin–orbit coupling raises r²SCAN's. The code is our DFT code, but for the channel's lattice and spin–orbit shift and the glass's ε∞, which are VASP's.", "check_against_measurements": {"summary": "This method failed its check, against internal photoemission from one group on 12 channels and photoemission from seven groups on silicon. Between channels, a change in the insulator's conduction edge over the channel's valence edge was 0.68 eV off (root mean square), where 0.5 was allowed and predicting no change gives 0.70. A change of insulator was 0.69 eV off for electrons, against 0.64, and 0.87 for holes, against 0.92. Without silica, both were about twice as far off as predicting no change. Against internal photoemission, the conduction edges of insulators other than silica lay 0.5 eV too low on silicon, on average, and 0.5 eV too high on germanium. Barriers for holes were 0.7 eV too high on average, and Al₂O₃'s and HfO₂'s on silicon 0.9 to 2.3 eV too high. Nine of the alloy channels weren't compared, SiGe among them. The channel's gap, which the barrier for electrons subtracts, is unchecked, as are the density, the permittivity and the bonds.", "properties": {}}, "caveats": ["The potential feels no long-range field, and it sets where the ions near the interface end up, and so the interface's dipole. Melting eight pairs again in r²SCAN moved their mean barriers by up to 0.7 eV, and the standard errors leave that out.", "A stack has a gap if r²SCAN gives it over 0.3 eV at its one k-point. The others are averaged in, and the mean is unsound if they are the majority.", "By our own rule, a cell is partly crystallised if its cations' strongest Bragg peak is over half a perfect crystal's. Glassy ones have 0.15 to 0.4 of it, and some lie between.", "The hybrid's gaps of these glasses can miss those of real films by about 2 eV either way. Silica's is 9.9 eV against a measured 8.9 (Afanas'ev and Stesmans, 2000)."], "this_stack": {"electron_barrier_ev": null, "hole_barrier_ev": null, "r2scan_gap_at_one_k_point_ev": 0.101}, "mean_of_all_stacks": {"electron_barrier_ev": null, "hole_barrier_ev": null, "percent_with_a_gap": 10.0}, "partly_crystallised": false, "strongest_bragg_peak_of_the_cations": 0.32, "mean_atom_of_the_channel_faces": {"bonds_to_insulator_anions": 2.0, "bonds_to_insulator_cations": 0.0, "bonds_along_the_face": 0.0, "share_with_under_four_bonds": 0.0}, "largest_force_left_ev_angstrom": 0.251, "quench_ps": 13.8, "structure_from_learned_potential": {"lattice_angstrom": [[10.88, 0.0, 0.0], [0.0, 10.88, 0.0], [0.0, 0.0, 34.039]], "sites_fractional": [["Si", 0.9691, 0.9779, 0.4042], ["Si", 0.2538, 0.2838, 0.3991], ["Si", 0.0019, 0.4924, 0.3981], ["Si", 0.3069, 0.7873, 0.4106], ["Si", 0.4996, 0.0005, 0.3934], ["Si", 0.7143, 0.1899, 0.4049], ["Si", 0.4806, 0.4619, 0.403], ["Si", 0.7632, 0.7734, 0.4022], ["Si", 0.1315, 0.3891, 0.3544], ["Si", 0.3639, 0.1311, 0.3608], ["Si", 0.1328, 0.873, 0.369], ["Si", 0.3861, 0.6284, 0.3657], ["Si", 0.6251, 0.3558, 0.3641], ["Si", 0.869, 0.1146, 0.3596], ["Si", 0.6296, 0.8738, 0.3572], ["Si", 0.8712, 0.6257, 0.3629], ["Si", 0.9991, 0.2494, 0.3206], ["Si", 0.2435, 0.9979, 0.3222], ["Si", 0.0041, 0.7502, 0.3236], ["Si", 0.2611, 0.5134, 0.3193], ["Si", 0.4971, 0.2475, 0.3202], ["Si", 0.7501, 0.9985, 0.3175], ["Si", 0.5018, 0.7465, 0.3203], ["Si", 0.7468, 0.4953, 0.3229], ["Si", 0.125, 0.125, 0.2797], ["Si", 0.375, 0.375, 0.2797], ["Si", 0.125, 0.625, 0.2797], ["Si", 0.375, 0.875, 0.2797], ["Si", 0.625, 0.125, 0.2797], ["Si", 0.875, 0.375, 0.2797], ["Si", 0.625, 0.625, 0.2797], ["Si", 0.875, 0.875, 0.2797], ["Si", 0.0, 0.0, 0.2397], ["Si", 0.25, 0.25, 0.2397], ["Si", 0.0, 0.5, 0.2397], ["Si", 0.25, 0.75, 0.2397], ["Si", 0.5, 0.0, 0.2397], ["Si", 0.75, 0.25, 0.2397], ["Si", 0.5, 0.5, 0.2397], ["Si", 0.75, 0.75, 0.2397], ["Si", 0.125, 0.375, 0.1998], ["Si", 0.375, 0.125, 0.1998], ["Si", 0.125, 0.875, 0.1998], ["Si", 0.375, 0.625, 0.1998], ["Si", 0.625, 0.375, 0.1998], ["Si", 0.875, 0.125, 0.1998], ["Si", 0.625, 0.875, 0.1998], ["Si", 0.875, 0.625, 0.1998], ["Si", 0.0, 0.25, 0.1598], ["Si", 0.25, 0.0, 0.1598], ["Si", 0.0, 0.75, 0.1598], ["Si", 0.25, 0.5, 0.1598], ["Si", 0.5, 0.25, 0.1598], ["Si", 0.75, 0.0, 0.1598], ["Si", 0.5, 0.75, 0.1598], ["Si", 0.75, 0.5, 0.1598], ["Si", 0.125, 0.125, 0.1199], ["Si", 0.375, 0.375, 0.1199], ["Si", 0.125, 0.625, 0.1199], ["Si", 0.375, 0.875, 0.1199], ["Si", 0.625, 0.125, 0.1199], ["Si", 0.875, 0.375, 0.1199], ["Si", 0.625, 0.625, 0.1199], ["Si", 0.875, 0.875, 0.1199], ["Si", 0.9977, 0.0023, 0.0793], ["Si", 0.2465, 0.2536, 0.0788], ["Si", 0.9964, 0.504, 0.0797], ["Si", 0.24, 0.7601, 0.0805], ["Si", 0.4974, 0.0027, 0.0814], ["Si", 0.74, 0.2585, 0.082], ["Si", 0.4965, 0.5035, 0.0794], ["Si", 0.7485, 0.7504, 0.0789], ["Si", 0.1232, 0.3839, 0.0391], ["Si", 0.3714, 0.1228, 0.0409], ["Si", 0.1168, 0.8798, 0.0363], ["Si", 0.3684, 0.636, 0.0432], ["Si", 0.6197, 0.3786, 0.0389], ["Si", 0.8622, 0.1307, 0.0451], ["Si", 0.6244, 0.8831, 0.0416], ["Si", 0.87, 0.6243, 0.0378], ["Si", 0.9733, 0.2651, 0.0069], ["Si", 0.2748, 0.9785, 0.9985], ["Si", 0.0023, 0.7376, 0.9961], ["Si", 0.2222, 0.5442, 0.0025], ["Si", 0.5107, 0.2302, 0.0018], ["Si", 0.7244, 0.0312, 0.0019], ["Si", 0.4806, 0.7747, 0.0049], ["Si", 0.7692, 0.4737, 0.9979], ["O", 0.5987, 0.4219, 0.7225], ["O", 0.793, 0.2115, 0.4451], ["Nb", 0.688, 0.9629, 0.8327], ["O", 0.5023, 0.4452, 0.8174], ["N", 0.5075, 0.6494, 0.6411], ["O", 0.4092, 0.9001, 0.4167], ["Nb", 0.5694, 0.3372, 0.8654], ["O", 0.6865, 0.9646, 0.8862], ["O", 0.8731, 0.9215, 0.6909], ["O", 0.224, 0.2852, 0.6501], ["Nb", 0.7366, 0.7287, 0.7463], ["N", 0.4359, 0.6781, 0.8099], ["O", 0.3983, 0.3997, 0.8825], ["O", 0.927, 0.2052, 0.9144], ["Nb", 0.7993, 0.2746, 0.6296], ["O", 0.5565, 0.7063, 0.9698], ["Hf", 0.9015, 0.3819, 0.8259], ["Nb", 0.7136, 0.9967, 0.6769], ["O", 0.434, 0.0646, 0.7404], ["O", 0.9961, 0.0626, 0.443], ["N", 0.7826, 0.2897, 0.5766], ["O", 0.7821, 0.9811, 0.9618], ["N", 0.4346, 0.283, 0.9622], ["O", 0.2325, 0.0345, 0.9561], ["O", 0.6885, 0.6513, 0.6934], ["O", 0.1895, 0.6177, 0.7778], ["Nb", 0.9224, 0.8492, 0.8015], ["O", 0.7117, 0.36, 0.8323], ["O", 0.2494, 0.591, 0.8607], ["O", 0.7246, 0.1282, 0.7257], ["O", 0.5177, 0.9786, 0.8146], ["O", 0.0148, 0.9759, 0.916], ["O", 0.5529, 0.2426, 0.7696], ["O", 0.1518, 0.1433, 0.8732], ["Nb", 0.5596, 0.2237, 0.7091], ["O", 0.6441, 0.8796, 0.6434], ["O", 0.9856, 0.3438, 0.4896], ["O", 0.9361, 0.7806, 0.9566], ["O", 0.261, 0.5328, 0.6499], ["O", 0.1329, 0.6191, 0.511], ["O", 0.8096, 0.3372, 0.7688], ["Nb", 0.0876, 0.2307, 0.6742], ["O", 0.2849, 0.8246, 0.5332], ["O", 0.0381, 0.1592, 0.9802], ["Nb", 0.6331, 0.6062, 0.479], ["Nb", 0.8315, 0.335, 0.9234], ["N", 0.6874, 0.5887, 0.7768], ["O", 0.0503, 0.7564, 0.8293], ["O", 0.303, 0.8553, 0.7628], ["O", 0.1761, 0.2882, 0.9321], ["Nb", 0.8562, 0.1684, 0.7638], ["O", 0.0519, 0.0659, 0.6576], ["O", 0.0507, 0.5408, 0.4398], ["O", 0.9308, 0.3594, 0.4079], ["Nb", 0.9735, 0.2426, 0.4467], ["O", 0.4038, 0.2929, 0.7015], ["O", 0.7546, 0.1001, 0.8069], ["O", 0.7494, 0.7343, 0.9056], ["Nb", 0.281, 0.4158, 0.6932], ["O", 0.2828, 0.1723, 0.7989], ["O", 0.869, 0.8713, 0.4171], ["O", 0.4956, 0.6788, 0.4983], ["O", 0.1436, 0.863, 0.7066], ["Nb", 0.1123, 0.5961, 0.8236], ["O", 0.8352, 0.598, 0.4818], ["Hf", 0.6228, 0.4981, 0.6642], ["Nb", 0.6235, 0.6428, 0.9222], ["O", 0.472, 0.6993, 0.8949], ["O", 0.6005, 0.093, 0.4162], ["N", 0.9315, 0.5026, 0.5505], ["O", 0.9624, 0.9831, 0.7672], ["O", 0.4976, 0.1959, 0.8461], ["O", 0.2969, 0.5132, 0.962], ["O", 0.9707, 0.1655, 0.7217], ["Nb", 0.0245, 0.9821, 0.7063], ["O", 0.6195, 0.1327, 0.9902], ["O", 0.3954, 0.8839, 0.6773], ["O", 0.1139, 0.6378, 0.9887], ["O", 0.8898, 0.435, 0.8839], ["O", 0.3789, 0.8734, 0.9885], ["O", 0.1373, 0.359, 0.7154], ["Nb", 0.2996, 0.6875, 0.5103], ["O", 0.6609, 0.5163, 0.5279], ["O", 0.9512, 0.5423, 0.8085], ["O", 0.795, 0.1047, 0.6411], ["N", 0.7416, 0.8277, 0.7983], ["Nb", 0.3042, 0.9578, 0.7183], ["O", 0.284, 0.7292, 0.4536], ["Nb", 0.4255, 0.5848, 0.8559], ["O", 0.1121, 0.3994, 0.8387], ["Nb", 0.6375, 0.4314, 0.7781], ["O", 0.6609, 0.3048, 0.6665], ["O", 0.8822, 0.9213, 0.8504], ["O", 0.3517, 0.5859, 0.5606], ["Nb", 0.4504, 0.1242, 0.7942], ["O", 0.7153, 0.513, 0.9538], ["O", 0.9605, 0.314, 0.6481], ["Nb", 0.7786, 0.4626, 0.5661], ["Nb", 0.3577, 0.6836, 0.7625], ["O", 0.1503, 0.2497, 0.4321], ["O", 0.655, 0.8749, 0.7185], ["O", 0.4881, 0.7168, 0.7285], ["Nb", 0.1416, 0.2319, 0.8279], ["O", 0.5595, 0.0914, 0.6747], ["O", 0.3647, 0.3732, 0.4169], ["O", 0.6696, 0.2848, 0.9082], ["O", 0.5574, 0.4971, 0.4437], ["Hf", 0.8487, 0.8947, 0.916], ["Nb", 0.9851, 0.5318, 0.4964], ["Nb", 0.5411, 0.7795, 0.6768], ["O", 0.9042, 0.7359, 0.753], ["Nb", 0.3237, 0.3668, 0.9333], ["O", 0.7585, 0.4803, 0.6251], ["Nb", 0.0995, 0.1137, 0.9295], ["Nb", 0.3884, 0.5518, 0.6126], ["N", 0.8728, 0.3611, 0.981], ["O", 0.6815, 0.726, 0.4395], ["O", 0.4854, 0.4206, 0.6252], ["O", 0.1944, 0.09, 0.7155], ["O", 0.3411, 0.5261, 0.7303], ["O", 0.5956, 0.5165, 0.8833], ["N", 0.9837, 0.2125, 0.8083]]}, "structure_after_r2scan": {"lattice_angstrom": [[10.88, 0.0, 0.0], [0.0, 10.88, 0.0], [0.0, 0.0, 34.039]], "sites_fractional": [["Si", 0.9699, 0.9826, 0.4018], ["Si", 0.2518, 0.2874, 0.3972], ["Si", 0.9998, 0.4941, 0.3957], ["Si", 0.3032, 0.7925, 0.4059], ["Si", 0.4987, 0.0037, 0.3911], ["Si", 0.7139, 0.1919, 0.4025], ["Si", 0.4789, 0.4644, 0.4003], ["Si", 0.7627, 0.7798, 0.3995], ["Si", 0.1306, 0.3916, 0.3527], ["Si", 0.3617, 0.1341, 0.36], ["Si", 0.1318, 0.8766, 0.3672], ["Si", 0.3858, 0.6316, 0.3645], ["Si", 0.6244, 0.3576, 0.3631], ["Si", 0.869, 0.1182, 0.3581], ["Si", 0.6282, 0.8772, 0.3554], ["Si", 0.8681, 0.6275, 0.3621], ["Si", 0.9995, 0.2506, 0.3197], ["Si", 0.2444, 0.9994, 0.3212], ["Si", 0.0034, 0.7509, 0.3229], ["Si", 0.2624, 0.5147, 0.3185], ["Si", 0.4968, 0.248, 0.3197], ["Si", 0.7512, 0.9998, 0.3166], ["Si", 0.5023, 0.7473, 0.3192], ["Si", 0.7461, 0.4956, 0.3222], ["Si", 0.125, 0.125, 0.2797], ["Si", 0.375, 0.375, 0.2797], ["Si", 0.125, 0.625, 0.2797], ["Si", 0.375, 0.875, 0.2797], ["Si", 0.625, 0.125, 0.2797], ["Si", 0.875, 0.375, 0.2797], ["Si", 0.625, 0.625, 0.2797], ["Si", 0.875, 0.875, 0.2797], ["Si", 0.0, 0.0, 0.2397], ["Si", 0.25, 0.25, 0.2397], ["Si", 0.0, 0.5, 0.2397], ["Si", 0.25, 0.75, 0.2397], ["Si", 0.5, 0.0, 0.2397], ["Si", 0.75, 0.25, 0.2397], ["Si", 0.5, 0.5, 0.2397], ["Si", 0.75, 0.75, 0.2397], ["Si", 0.125, 0.375, 0.1998], ["Si", 0.375, 0.125, 0.1998], ["Si", 0.125, 0.875, 0.1998], ["Si", 0.375, 0.625, 0.1998], ["Si", 0.625, 0.375, 0.1998], ["Si", 0.875, 0.125, 0.1998], ["Si", 0.625, 0.875, 0.1998], ["Si", 0.875, 0.625, 0.1998], ["Si", 0.0, 0.25, 0.1598], ["Si", 0.25, 0.0, 0.1598], ["Si", 0.0, 0.75, 0.1598], ["Si", 0.25, 0.5, 0.1598], ["Si", 0.5, 0.25, 0.1598], ["Si", 0.75, 0.0, 0.1598], ["Si", 0.5, 0.75, 0.1598], ["Si", 0.75, 0.5, 0.1598], ["Si", 0.125, 0.125, 0.1199], ["Si", 0.375, 0.375, 0.1199], ["Si", 0.125, 0.625, 0.1199], ["Si", 0.375, 0.875, 0.1199], ["Si", 0.625, 0.125, 0.1199], ["Si", 0.875, 0.375, 0.1199], ["Si", 0.625, 0.625, 0.1199], ["Si", 0.875, 0.875, 0.1199], ["Si", 0.0012, 0.9995, 0.0791], ["Si", 0.2501, 0.2493, 0.0787], ["Si", 0.0001, 0.4989, 0.0796], ["Si", 0.2471, 0.7536, 0.0799], ["Si", 0.4994, 0.9994, 0.0807], ["Si", 0.7449, 0.2551, 0.0813], ["Si", 0.5015, 0.4994, 0.0788], ["Si", 0.7515, 0.7467, 0.0789], ["Si", 0.1279, 0.3782, 0.0385], ["Si", 0.374, 0.1196, 0.0393], ["Si", 0.1236, 0.8753, 0.0367], ["Si", 0.3754, 0.6288, 0.0411], ["Si", 0.6253, 0.3747, 0.0373], ["Si", 0.8686, 0.1284, 0.0438], ["Si", 0.626, 0.876, 0.0409], ["Si", 0.8734, 0.6181, 0.0377], ["Si", 0.9808, 0.2619, 0.0047], ["Si", 0.2806, 0.9701, 0.9981], ["Si", 0.0145, 0.7271, 0.9993], ["Si", 0.2294, 0.5336, 0.0012], ["Si", 0.5167, 0.2257, 0.0007], ["Si", 0.7255, 0.0275, 0.0037], ["Si", 0.4856, 0.7679, 0.0022], ["Si", 0.7771, 0.4681, 0.996], ["O", 0.6381, 0.3938, 0.7159], ["O", 0.7923, 0.2141, 0.4429], ["Nb", 0.7524, 0.9502, 0.823], ["O", 0.5341, 0.4279, 0.8112], ["N", 0.5261, 0.6581, 0.631], ["O", 0.4076, 0.9024, 0.4136], ["Nb", 0.5966, 0.328, 0.861], ["O", 0.7576, 0.9596, 0.8763], ["O", 0.9188, 0.94, 0.6765], ["O", 0.23, 0.313, 0.6358], ["Nb", 0.7656, 0.7177, 0.7392], ["N", 0.4699, 0.6593, 0.7997], ["O", 0.4297, 0.3926, 0.8787], ["O", 0.9503, 0.21, 0.9088], ["Nb", 0.7918, 0.2799, 0.6203], ["O", 0.5574, 0.7032, 0.9645], ["Hf", 0.9344, 0.3638, 0.8224], ["Nb", 0.7578, 0.9984, 0.67], ["O", 0.4526, 0.0063, 0.744], ["O", 0.9979, 0.0666, 0.4407], ["N", 0.7774, 0.3078, 0.5684], ["O", 0.7847, 0.9751, 0.9633], ["N", 0.449, 0.2801, 0.959], ["O", 0.2357, 0.0217, 0.9547], ["O", 0.6762, 0.6419, 0.6906], ["O", 0.2413, 0.5441, 0.7669], ["Nb", 0.9752, 0.8295, 0.7846], ["O", 0.7434, 0.3447, 0.8272], ["O", 0.2783, 0.5711, 0.8518], ["O", 0.7704, 0.1345, 0.7123], ["O", 0.5748, 0.9641, 0.8122], ["O", 0.0179, 0.9718, 0.912], ["O", 0.5736, 0.2168, 0.7608], ["O", 0.1634, 0.114, 0.8682], ["Nb", 0.5759, 0.2147, 0.7009], ["O", 0.6788, 0.8811, 0.6354], ["O", 0.9841, 0.3522, 0.488], ["O", 0.9495, 0.7705, 0.9591], ["O", 0.2634, 0.5653, 0.6465], ["O", 0.1296, 0.6218, 0.5068], ["O", 0.8462, 0.3278, 0.7634], ["Nb", 0.0931, 0.2571, 0.6627], ["O", 0.2746, 0.8374, 0.5258], ["O", 0.0471, 0.1619, 0.9756], ["Nb", 0.6267, 0.6167, 0.4746], ["Nb", 0.856, 0.3392, 0.9194], ["N", 0.7146, 0.5673, 0.7674], ["O", 0.1005, 0.7272, 0.8085], ["O", 0.2802, 0.7912, 0.7525], ["O", 0.2039, 0.2677, 0.9224], ["Nb", 0.901, 0.1665, 0.7537], ["O", 0.1095, 0.0903, 0.6488], ["O", 0.0513, 0.5458, 0.4369], ["O", 0.929, 0.3622, 0.4062], ["Nb", 0.9715, 0.2457, 0.4452], ["O", 0.4174, 0.2749, 0.6933], ["O", 0.7909, 0.0866, 0.7918], ["O", 0.7585, 0.732, 0.905], ["Nb", 0.3114, 0.4156, 0.6776], ["O", 0.3183, 0.1439, 0.7985], ["O", 0.8689, 0.8765, 0.4143], ["O", 0.4828, 0.6845, 0.4911], ["O", 0.1786, 0.8491, 0.6838], ["Nb", 0.1541, 0.562, 0.8119], ["O", 0.829, 0.5895, 0.475], ["Hf", 0.611, 0.4919, 0.6618], ["Nb", 0.6347, 0.6345, 0.9193], ["O", 0.4892, 0.6896, 0.887], ["O", 0.6006, 0.0947, 0.4137], ["N", 0.922, 0.5298, 0.5478], ["O", 0.0078, 0.9627, 0.75], ["O", 0.533, 0.1854, 0.841], ["O", 0.2951, 0.4986, 0.9591], ["O", 0.0187, 0.1738, 0.7121], ["Nb", 0.0835, 0.982, 0.6932], ["O", 0.6232, 0.1263, 0.9882], ["O", 0.4237, 0.8859, 0.6644], ["O", 0.1231, 0.6294, 0.9873], ["O", 0.9141, 0.4357, 0.8781], ["O", 0.3842, 0.8669, 0.9858], ["O", 0.1687, 0.3688, 0.7035], ["Nb", 0.2912, 0.6978, 0.5046], ["O", 0.6546, 0.5471, 0.5271], ["O", 0.989, 0.5153, 0.7994], ["O", 0.8004, 0.1075, 0.6283], ["N", 0.7874, 0.8071, 0.7887], ["Nb", 0.34, 0.9053, 0.7136], ["O", 0.272, 0.7347, 0.4484], ["Nb", 0.4564, 0.5743, 0.8478], ["O", 0.142, 0.3731, 0.8349], ["Nb", 0.6707, 0.4112, 0.7728], ["O", 0.6413, 0.2953, 0.6526], ["O", 0.9432, 0.9249, 0.8274], ["O", 0.3486, 0.6015, 0.5567], ["Nb", 0.4869, 0.0961, 0.7905], ["O", 0.7245, 0.5099, 0.9513], ["O", 0.9558, 0.3254, 0.6394], ["Nb", 0.7718, 0.4862, 0.5634], ["Nb", 0.389, 0.6518, 0.752], ["O", 0.1483, 0.2555, 0.4305], ["O", 0.6999, 0.8648, 0.7092], ["O", 0.4858, 0.7608, 0.7208], ["Nb", 0.173, 0.2041, 0.824], ["O", 0.5827, 0.0707, 0.6741], ["O", 0.3632, 0.3767, 0.4145], ["O", 0.6959, 0.2837, 0.9044], ["O", 0.5585, 0.4997, 0.4407], ["Hf", 0.8633, 0.8846, 0.9228], ["Nb", 0.9811, 0.5349, 0.4919], ["Nb", 0.5714, 0.7879, 0.6669], ["O", 0.9323, 0.7167, 0.7359], ["Nb", 0.3427, 0.3617, 0.9287], ["O", 0.7484, 0.4828, 0.6227], ["Nb", 0.1119, 0.1068, 0.9269], ["Nb", 0.387, 0.5775, 0.6084], ["N", 0.8851, 0.361, 0.9775], ["O", 0.678, 0.738, 0.4372], ["O", 0.4522, 0.429, 0.6302], ["O", 0.2345, 0.0434, 0.7188], ["O", 0.4176, 0.5213, 0.71], ["O", 0.6236, 0.5145, 0.8762], ["N", 0.0168, 0.1959, 0.7996]]}, "definitions": "The barrier for holes is the channel's valence edge less the insulator's, and that for electrons is the insulator's conduction edge less the channel's. By our own rule, the glass's valence edge passes over one filled level for every 20 anions, which in oxides usually puts it 0.2 to 0.7 eV under the highest, and with nitrogen can put it further. Its conduction edge passes over up to as many empty levels that are spread over fewer than ten atoms.", "notes_on_the_results": {"why_null": "Most of this design's stacks have no gap, so charge can cross their interfaces and pin the line-up. The mean barriers are left null, as are those of each stack with no gap."}, "run_times": ["r²SCAN and HSE06 on the channel's crystal in our DFT code (8 atoms): 26 s on 16 vCPUs (Intel Xeon).", "melt, quench and vibrations of the glass with PET-MAD, 6 runs (100 atoms): 1,738 to 2,160 s each on 4 vCPUs (AMD EPYC).", "r²SCAN relaxation of the glass in our DFT code, 6 runs (100 atoms): 207 to 495 s each on 16 vCPUs (AMD EPYC, Intel Xeon).", "levels of the glass in our DFT code, once with HSE06 and twice with dielectric-dependent PBE0, 6 runs (100 atoms): 319 to 639 s each on 16 vCPUs (AMD EPYC, Intel Xeon).", "melt and quench of the insulator on the channel with PET-MAD, 10 runs (210 atoms): 904 to 1,670 s each on 16 vCPUs (AMD EPYC).", "r²SCAN relaxation of the stack in our DFT code, 10 runs (210 atoms): 156 to 419 s each on 16 vCPUs (AMD EPYC, Intel Xeon)."]}